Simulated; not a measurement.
{"step": "Ir(CH3C(O)CHC(CH2)O)(CO)2* → Ir(CO)2* + CH3C(O)CHC(CH2)O*", "face": "IrAl(110)", "about": "Part of a network of reactions for the thermal atomic layer deposition of IrAl on itself. The slab was cut from the crystal at rev-vdW-DF2's lattice (a = 3.006 Å), and is 6.5 Å thick, with its lowest 50% of atoms held and Al and Ir outermost. In rev-vdW-DF2 it had the lowest surface energy, by only 1 to 3%, of 8 endings of 5 low-index faces that aren't polar, each in its smallest cell, at chemical potentials midway between those of the film's equilibria with its two neighbouring solids. In rev-vdW-DF2's tests of this slab with Cl, CO and an adatom, a finer k-mesh than the energies' moved an energy of adsorption by up to 0.04 eV (2.2%), a wider cell (where the site was the same) by 0.02 eV (1.0%), and more held layers by 0.08 eV (4.1%), where the percentages are of those energies' mean size.", "method": "Plane-wave PAW DFT in our DFT code. rev-vdW-DF2 made the structures and vibrations, from starts that learned potentials proposed, and r²SCAN+rVV10, optB88-vdW and RPBE are single points on those structures. optB88-vdW is close kin to rev-vdW-DF2, so their agreement shows little, and RPBE has no dispersion, so it binds large fragments too weakly. A star marks what is adsorbed. Each fragment is alone in its cell on a clean face, where a film that grows is crowded and rough. Energies are electronic, with no zero-point energy unless they say so. The slab is Al56Ir56, with its lowest 56 atoms held, in a cell of 1.79 nm² by 25 Å, with a dipole correction. Its k-mesh is 2×2 shifted for structures and 2×2 shifted for energies, which are extrapolated from a Gaussian smearing of 0.2 eV. Each energy had a search for lower electronic states. rev-vdW-DF2's also tested for a magnet, and the other methods have spin only where it found one. Wavenumbers are with the slab held still, so by the reduced mass the stretch of a bond to one of its atoms is too low, by up to about half where that atom is much the lighter. Reactants and products are each at their lowest found, and apart, from runs that aren't among those timed here. Atoms count as bonded within 1.22 times the sum of their covalent radii plus 0.1 Å, and hollows of different stacking aren't told apart.", "search": "The learned potential PET-MAD began 32 scans, and refined the lowest, which it also tried at 24 other places. Another learned potential climbed from 32 copies of the lowest tops. DFT tried 3 of the lowest paths, and a lower one may exist. Moves between sites and conformers are taken to be faster than the step. One calculator jumped between all these structures, which is the likely cause of any warning on its trajectory's energy.", "known_errors": ["Against 15 barriers of small molecules on Ru, Rh, Ir and NiAl, derived from measurements (three are those of functionals that match molecular beams, one of them RPBE), the mean absolute error was 0.41 eV (46% of the mean size) in rev-vdW-DF2, 0.50 (55%) in r²SCAN+rVV10, 0.35 (39%) in optB88-vdW and 0.16 (18%) in RPBE. On average rev-vdW-DF2 put the 7 from the gas 0.56 eV (77%) too low, the 5 splittings on the surface 0.29 eV (31%) too low and the 3 recombinations 0.28 eV (22%) too high. In rev-vdW-DF2, 29 differences between them of over 0.2 eV (0.87 on average) were 58% off, and 86% had the right sign. So rev-vdW-DF2 missed our pass mark (0.2 eV and 25%, with differences under 50% off and 85% right in sign). RPBE met it. Trends between faces are barely tested. No measured case had a halogen, a precursor or a large ligand, or was on Mo or a silicide.", "In all 26 whole reactions that were checked against tabulated enthalpies (of metal halides, carbonyls and RuO₄), all four methods put the way from the gaseous precursor to the film too far uphill, by a mean 1.6 to 1.9 eV a molecule (47% to 57% of the mean size). Their spread doesn't show this error, and how it's shared among the steps is unknown.", "A random 162 steps were searched again on PET-MAD alone, about three times as hard and from another seed. In rev-vdW-DF2 its top was over 0.1 eV lower (about 14% of a typical barrier) in 24, and that much higher in 11. Only 10 of the lower ones were converged saddles that lead to the products, and those were at most 0.5 eV lower.", "As a test of the program alone, VASP made r²SCAN+rVV10 single points on the same structures for 1099 steps of smaller fragments without spin. Its barriers differed from our DFT code's by a mean 0.004 eV (0.6% of their mean size), and by at most 0.03."], "outcome": "The top is a saddle that was converged on DFT's forces, with a negative curvature along its mode. DFT relaxations from its two sides gave the structures before and after it. Those could stop at 0.05 eV/Å, so either may be a shelf and no true minimum.", "top_above_the_reactants_eV": {"rev-vdW-DF2": 1.03, "r²SCAN+rVV10": 1.07, "optB88-vdW": 1.03, "RPBE": 0.8, "range": "0.27 eV, 27% of their mean size (0.04 eV without RPBE)"}, "reaction_energy_eV": {"rev-vdW-DF2": -0.34, "r²SCAN+rVV10": -0.37, "optB88-vdW": -0.42, "RPBE": -0.63, "range": "0.29 eV, 66% of their mean size (0.08 eV without RPBE)", "signs": "agree"}, "rates": {"about": "By transition-state theory, at kT/h over the highest in free energy of the top and the two sides, with no tunnelling, diffusion or count of equivalent paths. Where two fragments meet, a constant is per site, and is to be multiplied by both coverages. The adsorbate's atoms vibrate harmonically on a rigid slab, with imaginary modes and those under 50 cm⁻¹ raised to that, which understates the entropy of what is loosely bound.", "°C": [200, 300, 400], "forward": {"rev-vdW-DF2_zero_point_change_to_the_top_eV": -0.04, "rev-vdW-DF2_prefactor_over_the_top_at_300_°C_per_s": "9.3e+13", "log10_rate_constant_per_s": {"rev-vdW-DF2": [3.4, 5.3, 6.6], "r²SCAN+rVV10": [3.0, 5.0, 6.3], "optB88-vdW": [3.4, 5.3, 6.6], "RPBE": [5.8, 7.3, 8.3], "range": [2.8, 2.3, 2.0], "range_without_RPBE": [0.4, 0.3, 0.3]}}, "backward": {"rev-vdW-DF2_zero_point_change_to_the_top_eV": -0.03, "rev-vdW-DF2_prefactor_over_the_top_at_300_°C_per_s": "7.7e+12", "log10_rate_constant_per_s": {"rev-vdW-DF2": [-1.4, 1.1, 2.9], "r²SCAN+rVV10": [-2.1, 0.6, 2.4], "optB88-vdW": [-2.2, 0.5, 2.3], "RPBE": [-2.1, 0.5, 2.4], "range": [0.8, 0.6, 0.6], "range_without_RPBE": [0.8, 0.6, 0.6]}}}, "in_rev-vdW-DF2": {"apart": {"Ir(CH3C(O)CHC(CH2)O)(CO)2*": "Ir to 1 Al and 2 Ir; C to 1 Ir (×3); C to 1 Al and 1 Ir; O to 1 Al (×2)", "Ir(CO)2*": "Ir to 2 Al and 2 Ir", "CH3C(O)CHC(CH2)O*": "C to 1 Ir (×2); C to 1 Al; O to 1 Al (×2)"}, "along_the_path": {"before": {"eV_against_the_top_on_the_structures_mesh": -0.22, "parting_Ir1–O14_Å": 2.2, "bonded": "Ir to 1 Al and 2 Ir; C to 1 Ir (×3); C to 1 Al and 1 Ir; O to 1 Al"}, "top": {"eV_against_the_top_on_the_structures_mesh": 0.0, "parting_Ir1–O14_Å": 2.27, "bonded": "Ir to 1 Al and 2 Ir; C to 1 Ir (×3); C to 1 Al; O to 1 Al"}, "after": {"eV_against_the_top_on_the_structures_mesh": -0.76, "parting_Ir1–O14_Å": 3.24, "bonded": "Ir to 1 Al and 2 Ir; C to 1 Ir (×3); C to 1 Al; O to 1 Al (×2)"}}, "at_the_top": {"bonds_to_the_slab_Å": {"Ir1–Ir(s)": [2.64, 2.86], "Ir1–Al(s)": [2.74], "C2–Ir(s)": [2.19], "C5–Al(s)": [2.48], "O6–Al(s)": [1.86], "C7–Ir(s)": [2.28], "C15–Ir(s)": [2.07]}, "own_bonds_Å": {"C2–C5": 1.47, "C5–O6": 1.33, "C5–C7": 1.45, "C7–C9": 1.45, "C9–C10": 1.5, "Ir1–O14": 2.27, "C9–O14": 1.27, "Ir1–C15": 1.94, "C15–O16": 1.2, "Ir1–C17": 1.85, "C17–O18": 1.16}, "bader_charge_e": -1.35, "bader_charges_e": {"Ir1": 0.32, "C2": -0.11, "C5": 0.61, "O6": -1.3, "C7": -0.12, "C9": 0.81, "C10": 0.01, "O14": -1.18, "C15": 0.71, "O16": -1.11, "C17": 0.92, "O18": -1.11}, "work_function_eV": {"clean": 5.18, "with_it": 4.98}, "d_band_centre_of_the_bonded_atoms_when_clean_eV": -1.7, "largest_move_of_a_slab_atom_Å": 0.2, "wavenumbers_cm-1": "89i 33 49 52 64 71 75 91 110 117 137 152 214 225 262 352 364 395 406 428 437 451 493 503 518 535 563 607 663 748 840 906 948 974 987 1008 1033 1160 1201 1298 1338 1374 1409 1421 1423 1469 1700 1967 2931 2982 2996 3036 3051 3053", "structure_Å": "Ir1 0.00 0.00 2.08; C2 5.07 -0.81 2.01; H3 5.28 0.14 2.51; H4 5.65 -1.62 2.47; C5 3.63 -1.08 1.97; O6 2.81 -0.03 1.88; C7 3.12 -2.43 2.16; H8 3.88 -3.11 2.54; C9 1.80 -2.74 2.67; C10 1.67 -3.86 3.66; H11 2.41 -4.65 3.47; H12 0.66 -4.27 3.65; H13 1.88 -3.46 4.67; O14 0.73 -2.14 2.34; C15 -1.94 -0.01 1.91; O16 -2.83 0.16 2.69; C17 0.42 1.35 3.27; O18 0.63 2.28 3.93; Al(s) 0.64 -1.63 -0.03; Ir(s) 0.51 1.21 -0.22; Ir(s) -1.79 -0.61 -0.06; Ir(s) 5.51 -0.67 -0.12; Al(s) 2.98 0.40 0.08; Ir(s) 3.13 -2.49 -0.12"}}, "notes": ["Whatever has over nine atoms other than H is in a wider cell than the rest. Each energy is taken against its own cell's clean slab."], "run_times": ["a search for a fragment's poses with the learned potential PET-MAD (130 atoms): 1,277 s on 16 vCPUs (AMD EPYC).", "a search for a step's saddles with the learned potential PET-MAD (130 atoms): 1,676 s on 16 vCPUs (Intel Xeon).", "rev-vdW-DF2 search for a saddle and its ends in our DFT code, with the learned potential PET-MAD choosing the steps, 2 runs (130 atoms): 2,934 to 5,713 s each on 16 vCPUs (Intel Xeon).", "rev-vdW-DF2 relaxation of a slab in our DFT code (112 atoms): 81 s on 16 vCPUs (AMD EPYC).", "rev-vdW-DF2 single point on a slab in our DFT code, with a search for lower electronic states, 3 runs (112 to 130 atoms): 57 to 543 s each on 16 vCPUs (AMD EPYC).", "r²SCAN+rVV10 single point on a slab in our DFT code, with a search for lower electronic states, 2 runs (112 to 130 atoms): 189 to 245 s each on 16 vCPUs (AMD EPYC).", "optB88-vdW single point on a slab in our DFT code, with a search for lower electronic states, 2 runs (112 to 130 atoms): 67 to 75 s each on 16 vCPUs (AMD EPYC).", "RPBE single point on a slab in our DFT code, with a search for lower electronic states, 2 runs (112 to 130 atoms): 50 to 107 s each on 16 vCPUs (AMD EPYC, Intel Xeon).", "searches for saddles and their ends with a learned potential, and not DFT (130 atoms): 40 s on one shared H100.", "rev-vdW-DF2 force constants of an adsorbate by finite differences in our DFT code, 3 runs (130 atoms): 1,586 to 2,974 s each on 16 vCPUs (AMD EPYC, Intel Xeon)."]}